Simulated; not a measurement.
{"material": "amorphous Hf₆₁Zr₃₉ oxide", "family": "amorphous high-κ oxides", "design": {"base": "Zr", "second": "Hf", "second_percent": 61, "third": null, "third_percent": 0, "fourth": null, "fourth_percent": 0, "nitrogen": 0}, "nominal_atomic_percent": {"Hf": 20.33, "O": 66.67, "Zr": 13.0}, "method": "One cell of this glass, which learned potentials quenched from the melt and DFT then relaxed. One cell's values scatter about the glass's. Springs kept the hot anions from pairing. So fast a quench leaves more disorder than a real glass has, and the composition may really crystallise or unmix. VASP then calculated the cells in r²SCAN+rVV10 at one k-point, without spin. A cell counts as relaxed if no force is over 0.15 eV/Å. A learned potential proposes how the ions follow a strain or a field, and directions in which it slides are pinned. That can leave one cell's modulus a fifth too high. The moduli are Voigt's averages, an upper bound. Neighbours are counted within 1.32 times the cation's usual distance to its three nearest anions, and their means are over the cations. The mean bond length averages each kind of bond's median. The formation energy is from the elements' crystals and molecules, whose runs had their own cutoff and k-meshes, with no correction. The electrons' responses are plain r²SCAN's. The spectrum is of independent electrons on a finer mesh, with the empty bands raised by HSE06's shift. Tauc's line is fitted where α is 30,000 to 200,000 per cm, and no gap is given where it ends well below the cells' lowest transitions. The index is at 633 nm, from ε∞ in a finite field, with that spectrum's dispersion.", "check_against_measurements": {"summary": "Against measurements on dense films and bulk glasses of oxides and oxynitrides, this method's mean error, and its root-mean-square error in a change, were: density 1% low and 5% (45 cases); Young's modulus 18% low and 21% (29 cases); index 1% high and 3% (34 cases); dielectric constant κ 3% low and 37% (76 cases); Tauc gap 13% low and 23% (31 cases, and 1 with no value). Over amorphous materials of all sorts, they were 1% high and 2% for 50 bond lengths, and 1% high and 13% for 53 coordination numbers. No formation energy or thermal conductivity was compared.", "properties": {"density": {"bar": "met", "least_change_taken_as_resolved": "12%"}, "Young's modulus": {"bar": "missed, with an error in a change of 21% (23% among films), against a bar of 11% and 64% for predicting no change", "least_change_taken_as_resolved": "26%"}, "refractive index": {"bar": "missed, with an error in a change of 4.1% among films, against a bar of 3.5% and 19% for predicting no change", "least_change_taken_as_resolved": "7%"}, "dielectric constant κ": {"bar": "missed, with an error in a change of 37% (45% among films), against a bar of 15% and 90% for predicting no change", "least_change_taken_as_resolved": "57%"}, "Tauc gap": {"bar": "missed, with an error in a change of 23%, against a bar of 9% and 39% for predicting no change", "least_change_taken_as_resolved": "26%"}, "mean bond length": {"bar": "missed, with an error in a change of 2.7% among films, against a bar of 2% and 22% for predicting no change", "least_change_taken_as_resolved": "4%"}, "mean coordination number": {"bar": "missed, with an error in a change of 13% (15% among films), against a bar of 10% and 69% for predicting no change", "least_change_taken_as_resolved": "17%"}}}, "known_limit": "In the comparison with measurements, five of nine films with much La or Zr had a calculated κ of 1.6 to 1.8 times the measured one, though two of LaLuO₃ had a third too little. So a rise in κ that comes from adding either may not be real.", "atoms_in_the_cell": {"Hf": 20, "O": 66, "Zr": 13}, "density_g_per_cm3": 8.061, "youngs_modulus_gpa": 155.332, "mean_coordination": 6.455, "mean_bond_length_angstrom": 2.12, "formation_energy_ev_per_atom": -3.691, "static_dielectric_constant": 21.121, "refractive_index": 2.159, "tauc_gap_ev": 5.093, "bulk_modulus_gpa": 126.195, "shear_modulus_gpa": 59.981, "electronic_dielectric_constant": 4.512, "hse06_gap_between_levels_at_gamma_ev": 4.814, "failures": [], "structure_from_the_learned_potential": {"cubic_cell_side_angstrom": 10.624, "positions_angstrom": {"Hf": [[7.306, 4.614, 0.225], [4.288, 6.975, 0.972], [7.483, 6.605, 6.339], [0.016, 8.121, 7.535], [6.984, 3.966, 4.271], [4.874, 1.275, 10.394], [7.627, 1.398, 1.37], [9.835, 9.811, 2.419], [4.554, 4.021, 1.83], [1.094, 5.31, 8.8], [6.225, 8.012, 9.489], [9.707, 2.957, 9.585], [2.469, 4.791, 4.862], [2.208, 9.332, 1.853], [0.513, 7.235, 4.284], [7.9, 0.886, 4.69], [10.519, 1.075, 7.268], [3.916, 2.552, 7.566], [1.412, 4.69, 1.525], [9.913, 7.361, 10.582]], "O": [[6.015, 6.154, 0.089], [6.53, 7.811, 2.959], [8.039, 8.359, 10.471], [7.252, 0.485, 6.567], [1.161, 9.162, 3.636], [3.413, 3.104, 5.631], [9.17, 2.188, 6.015], [6.392, 2.453, 5.519], [4.1, 0.749, 6.396], [7.841, 4.466, 6.338], [8.872, 5.017, 4.097], [2.774, 4.101, 3.01], [5.152, 3.28, 3.577], [7.254, 9.111, 8.153], [5.855, 0.028, 4.408], [8.687, 1.532, 8.524], [7.975, 3.971, 9.028], [2.861, 0.664, 3.811], [1.866, 9.868, 7.739], [9.677, 9.979, 7.242], [0.388, 1.319, 9.269], [4.617, 5.991, 2.676], [10.331, 8.978, 9.403], [9.896, 0.596, 3.924], [3.983, 8.659, 2.756], [3.281, 5.175, 0.649], [6.405, 6.513, 8.013], [0.794, 6.022, 0.051], [9.34, 7.964, 3.331], [2.832, 4.441, 8.07], [8.688, 3.024, 0.699], [3.029, 10.477, 0.173], [7.81, 10.353, 2.779], [0.519, 5.824, 2.838], [2.574, 6.757, 4.16], [0.827, 5.633, 5.812], [2.61, 7.966, 0.457], [1.011, 0.365, 1.807], [9.352, 7.191, 6.108], [0.75, 3.401, 4.65], [5.404, 3.965, 7.691], [1.815, 7.203, 8.307], [4.109, 5.866, 5.896], [0.818, 2.765, 1.906], [0.951, 3.65, 10.221], [6.842, 4.688, 2.266], [4.21, 7.137, 9.311], [4.761, 9.446, 8.543], [4.001, 8.851, 5.62], [8.7, 5.996, 0.966], [1.112, 8.327, 5.902], [3.493, 2.39, 1.058], [5.556, 0.891, 1.792], [6.346, 8.154, 5.73], [10.511, 3.819, 7.802], [6.51, 5.943, 4.631], [1.198, 1.038, 5.786], [5.605, 1.66, 8.431], [5.363, 8.77, 0.567], [6.861, 0.46, 10.332], [9.197, 0.247, 0.729], [5.88, 3.088, 0.373], [0.302, 8.524, 1.289], [3.163, 1.849, 9.236], [7.791, 2.324, 3.298], [9.949, 6.474, 8.652]], "Zr": [[2.314, 9.9, 5.65], [5.702, 9.844, 6.694], [8.015, 6.457, 2.854], [4.429, 5.701, 7.839], [1.75, 1.668, 0.255], [9.92, 4.256, 5.78], [4.685, 7.239, 4.386], [5.835, 9.598, 2.412], [1.007, 1.651, 3.658], [2.911, 8.856, 9.168], [7.191, 2.632, 7.465], [4.507, 1.623, 4.519], [8.582, 10.13, 9.346]]}}, "structure_relaxed_by_dft": {"cubic_cell_side_angstrom": 10.618, "positions_angstrom": {"Hf": [[7.299, 4.613, 0.221], [4.289, 6.976, 0.979], [7.479, 6.605, 6.331], [0.023, 8.126, 7.526], [6.966, 3.959, 4.268], [4.874, 1.269, 10.389], [7.623, 1.405, 1.369], [9.826, 9.805, 2.424], [4.55, 4.013, 1.829], [1.092, 5.3, 8.781], [6.228, 8.018, 9.492], [9.699, 2.958, 9.582], [2.457, 4.787, 4.856], [2.198, 9.321, 1.852], [0.494, 7.23, 4.299], [7.892, 0.88, 4.685], [10.512, 1.09, 7.257], [3.915, 2.546, 7.567], [1.413, 4.69, 1.516], [9.913, 7.349, 10.574]], "O": [[6.016, 6.161, 0.096], [6.517, 7.802, 2.932], [8.043, 8.358, 10.473], [7.262, 0.481, 6.56], [1.146, 9.145, 3.635], [3.412, 3.1, 5.631], [9.152, 2.191, 6.007], [6.385, 2.442, 5.518], [4.102, 0.749, 6.397], [7.821, 4.472, 6.329], [8.871, 5.006, 4.091], [2.768, 4.089, 3.002], [5.141, 3.287, 3.585], [7.264, 9.114, 8.156], [5.857, 0.031, 4.403], [8.68, 1.535, 8.524], [7.977, 3.979, 9.02], [2.863, 0.656, 3.809], [1.865, 9.865, 7.729], [9.68, 9.981, 7.241], [0.384, 1.316, 9.263], [4.604, 5.974, 2.679], [10.344, 8.966, 9.401], [9.889, 0.601, 3.922], [3.967, 8.637, 2.754], [3.286, 5.168, 0.643], [6.399, 6.525, 8.008], [0.81, 6.026, 0.037], [9.327, 7.957, 3.323], [2.824, 4.434, 8.05], [8.674, 3.029, 0.696], [3.012, 10.467, 0.179], [7.803, 10.343, 2.774], [0.54, 5.823, 2.847], [2.567, 6.747, 4.186], [0.819, 5.621, 5.834], [2.609, 7.958, 0.458], [1.006, 0.366, 1.823], [9.351, 7.201, 6.084], [0.749, 3.405, 4.642], [5.4, 3.966, 7.702], [1.818, 7.198, 8.297], [4.13, 5.838, 5.885], [0.812, 2.768, 1.894], [0.943, 3.654, 10.212], [6.83, 4.68, 2.256], [4.212, 7.137, 9.318], [4.757, 9.44, 8.537], [4.005, 8.849, 5.615], [8.699, 5.982, 0.954], [1.132, 8.311, 5.904], [3.492, 2.379, 1.061], [5.553, 0.897, 1.788], [6.349, 8.15, 5.725], [10.501, 3.803, 7.799], [6.526, 5.949, 4.614], [1.195, 1.04, 5.778], [5.607, 1.658, 8.43], [5.353, 8.776, 0.57], [6.86, 0.455, 10.33], [9.2, 0.262, 0.728], [5.881, 3.083, 0.369], [0.296, 8.524, 1.287], [3.161, 1.854, 9.24], [7.775, 2.322, 3.295], [9.944, 6.475, 8.635]], "Zr": [[2.32, 9.893, 5.642], [5.707, 9.837, 6.694], [8.004, 6.443, 2.849], [4.426, 5.7, 7.842], [1.748, 1.66, 0.258], [9.905, 4.246, 5.771], [4.681, 7.224, 4.388], [5.817, 9.598, 2.425], [1.011, 1.654, 3.648], [2.902, 8.849, 9.164], [7.182, 2.636, 7.462], [4.507, 1.624, 4.521], [8.596, 10.136, 9.348]]}}, "run_times": ["melt and quench on the learned potential PET-MAD-S 1.6 (with VASP's single points, to correct its pressure), 6 runs (99 to 102 atoms): 3,705 to 11,512 s each on 4 vCPUs (AMD EPYC, Intel Xeon).", "r²SCAN+rVV10 relaxation in VASP, 6 runs (99 to 102 atoms): 249 to 1,099 s each on 16 vCPUs (AMD EPYC, Intel Xeon).", "r²SCAN response to a field in VASP, 4 runs (99 to 102 atoms): 1,179 to 2,347 s each on 16 vCPUs (AMD EPYC, Intel Xeon).", "r²SCAN+rVV10 force constants in VASP, 4 runs (99 to 102 atoms): 622 to 971 s each on 16 vCPUs (AMD EPYC, Intel Xeon).", "r²SCAN+rVV10 elastic constants in VASP, 6 runs (99 to 102 atoms): 743 to 1,573 s each on 16 vCPUs (AMD EPYC, Intel Xeon).", "HSE06 levels in VASP, 4 runs (99 to 102 atoms): 200 to 284 s each on 16 vCPUs (AMD EPYC).", "r²SCAN optical spectrum in VASP, 4 runs (99 to 102 atoms): 529 to 824 s each on 16 vCPUs (AMD EPYC, Intel Xeon)."]}